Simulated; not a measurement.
{"material": "amorphous Co₈₁Zr₁₉", "nominal_atomic_percent": {"Co": 81.0, "Zr": 19.0}, "how_its_cells_were_made": "The learned potential PET-OMat-S 1.0 cooled 4 melts of about 100 atoms (starting temperature 1600 to 1800 K) at 13 to 14 K/ps, with its pressure corrected to DFT's, to 45% of their starting temperature, and then to 300 K in a few ps. VASP, in r²SCAN at one k-point, with collinear spin from a ferromagnetic start, then relaxed each glass's atoms and volume at 0 K. So fast a quench leaves more disorder than a real glass has, and the composition may really crystallise or unmix.", "cell": "Number 2 of 4. One cell's values scatter about the glass's.", "atoms_in_the_cell": {"Co": 82, "Zr": 19}, "structure": {"method": "A learned potential's quench, relaxed in r²SCAN by VASP.", "cubic_cell_side_angstrom": 10.949, "positions_angstrom": {"Co": [[3.67, 6.29, 9.25], [6.52, 4.95, 1.94], [10.93, 4.71, 1.29], [0.06, 2.52, 2.44], [0.48, 7.67, 6.59], [0.21, 9.64, 7.89], [2.82, 8.55, 7.86], [1.93, 10.08, 9.72], [6.28, 7.28, 2.65], [10.07, 9.79, 3.1], [6.51, 3.15, 7.67], [6.76, 0.88, 8.53], [0.95, 2.72, 4.64], [9.25, 1.1, 1.28], [8.9, 8.5, 6.78], [8.26, 8.24, 3.11], [4.53, 7.58, 4.24], [5.54, 5.18, 4.36], [8.1, 3.54, 5.68], [7.57, 0.07, 10.88], [8.43, 4.61, 8.18], [3.57, 8.44, 10.37], [8.16, 2.53, 9.86], [9.76, 7.49, 4.68], [7.12, 4.46, 10.65], [5.86, 9.6, 3.69], [2.57, 1.09, 5.52], [4.63, 1.0, 4.63], [4.42, 1.78, 7.2], [7.83, 5.86, 3.94], [3.57, 3.19, 4.84], [5.97, 9.62, 1.08], [10.59, 2.68, 10.91], [4.58, 4.44, 6.7], [5.13, 7.98, 8.5], [8.0, 10.06, 4.83], [2.71, 7.79, 5.62], [3.82, 1.88, 0.98], [10.51, 3.13, 8.6], [1.52, 7.53, 9.49], [4.9, 3.15, 2.95], [8.69, 10.76, 7.06], [7.73, 10.6, 2.41], [9.51, 4.69, 10.28], [4.34, 5.89, 2.5], [5.29, 0.5, 10.58], [4.97, 0.4, 2.34], [10.74, 6.82, 2.61], [6.78, 5.2, 6.39], [4.13, 8.26, 1.86], [5.84, 2.96, 5.32], [4.42, 10.25, 8.97], [6.84, 0.96, 6.16], [5.43, 2.58, 9.66], [2.67, 1.72, 3.05], [1.7, 9.82, 5.97], [4.69, 6.75, 6.65], [3.24, 5.56, 5.01], [0.88, 5.91, 5.12], [0.14, 5.29, 7.56], [10.88, 9.15, 10.2], [10.66, 6.71, 0.19], [8.58, 6.07, 1.49], [10.31, 9.81, 5.49], [3.42, 10.45, 0.67], [10.29, 3.59, 6.23], [0.82, 8.5, 4.18], [0.8, 0.32, 3.99], [8.67, 2.12, 7.46], [7.25, 6.95, 7.92], [8.82, 3.56, 1.43], [2.75, 6.44, 0.69], [9.15, 5.92, 6.25], [2.64, 0.1, 7.64], [6.72, 1.2, 3.82], [2.33, 6.15, 7.36], [5.86, 5.24, 8.82], [8.04, 6.55, 10.12], [2.38, 7.07, 3.27], [3.73, 3.96, 8.73], [1.8, 2.96, 0.8], [7.34, 3.48, 3.5]], "Zr": [[9.79, 0.45, 9.54], [4.32, 4.3, 0.33], [6.68, 2.16, 1.24], [5.79, 7.08, 0.09], [3.07, 9.92, 3.6], [7.3, 9.31, 8.98], [2.11, 4.44, 2.86], [1.36, 4.82, 9.88], [0.9, 0.46, 1.2], [8.96, 8.79, 0.74], [2.01, 3.56, 6.89], [1.35, 8.49, 1.28], [9.95, 4.56, 3.77], [2.53, 1.75, 9.59], [6.91, 7.67, 5.37], [9.9, 7.21, 8.71], [0.19, 1.07, 6.74], [9.29, 1.39, 4.11], [4.88, 9.92, 6.38]]}}, "density": {"method": "The volume that VASP's r²SCAN gave after the learned potential's quench.", "known_error": "Against 31 measured amorphous metals it was 3% high on average, and its root-mean-square error in a change was 9%.", "g_per_cm3": 8.31}}